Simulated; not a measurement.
{"formula": "NaSr3OsO6", "space_group": "R-3c", "property": "altermagnetism and spin splitting", "method": {"name": "r²SCAN", "program": "dft", "known_error": "Its classing of a given order agreed with a second analysis for all 137 antiferromagnets in our tests, and r²SCAN overstated the largest splitting by 40% in the one metal that we set against photoemission (Yang et al., arXiv:2405.12575)."}, "notes": ["The remaining notes are on the crystal's structure and ground state.", "With spin–orbit coupling a gap in r²SCAN is usually too narrow, so it needn't be nearer the real one than the gap without.", "The magnetic orders were compared without spin–orbit coupling, which is strong on Os, and can change which is lowest.", "r²SCAN can choose the wrong magnetic order, or give one to a crystal that really has none."], "caution": "The crystal's structure or ground state is in some doubt; see the notes after the results.", "values": {"is_altermagnet": true, "largest_spin_moment_within_a_sphere_μB": 1.35, "wave_type": "g", "mean_splitting_in_the_top_1_eV_of_filled_states_eV": 0.005, "mean_splitting_in_the_bottom_1_eV_of_empty_states_eV": 0.009, "largest_splitting_in_those_filled_states_eV": 0.034, "is_clearly_below_other_sorts_of_order": true, "best_other_order_less_best_altermagnet_meV_per_magnetic_atom": 11}, "structure": {"cell": {"a": 9.663, "c": 11.538}, "sites": [["Na", "6a", 0, 0, 0.25], ["Sr", "18e", 0.3564, 0, 0.25], ["Os", "6b", 0, 0, 0], ["O", "36f", 0.023, 0.1776, 0.4003]], "relaxed_in": "r²SCAN", "starting_structure": "a guess, made by putting other elements into another crystal's structure, and relaxing or resizing it with learned potentials"}, "ground_state": {"method": "r²SCAN", "program": "dft", "energy_above_hull_meV_per_atom": 0, "magnetic_order": "antiferromagnetic"}, "notes_on_the_results": {"notes": ["In the calculated order, spins are opposed in all of the Os–Os pairs at 5.77 Å and in all at 5.90 Å. The real crystal's pattern can be another.", "It is an altermagnet, of g-wave type. No translation or inversion takes one spin's atoms to the other's, but a twofold rotation does. So the two spins' bands are split, with a sign that changes across four surfaces through Γ. Of the orders that were searched, the best that isn't an altermagnet lies 11 meV per Os higher. That compares the best order of each sort on the structure and k-points of the search's rougher runs, and so leaves out what each gains by relaxing. An order that alternates from cell to cell is no altermagnet. For each of the 3 distinct ways to double the cell, the one that is most like this order was also run, with no atom moved from this order's own relaxed structure. The lowest of those, which alternates across the (021) planes, lies 13 meV per Os higher. The energy that is given for the best other order counts the lowest of the doubled cells too.", "The splittings leave out spin–orbit coupling, and are between each band and the same band of the other spin at its k-point. A mean splitting is over a mesh of 251 k-points that is skewed to keep off the planes where symmetry allows no splitting. The largest splitting found in the top 1 eV of the filled states is 0.034 eV, between −0.10 and −0.07 eV from the valence top, at a point near k = (0.12, 0.27, 0.47). Bands are paired in order of energy, which understates a splitting where they cross. Here k is in the reciprocal axes of the conventional cell. Spin–orbit coupling can quench or turn the moments of Os, so the real order is unsure.", "The remaining notes are on the crystal's structure and ground state.", "Without a U, the gap in r²SCAN of a compound with moments on an open d shell can be several times too narrow."]}, "run_times": {"this_property": ["r²SCAN single point with band energies (22 atoms, 128 k-points, bands at 125 k-points, spin-polarised): 54 s on 16 vCPUs (Intel Xeon).", "r²SCAN single point, 4 runs (spin-polarised): from 12 s (22 atoms, 128 k-points) to 85 s (44 atoms, 64 k-points) on 16 vCPUs (Intel Xeon), summing to 2.9 min.", "Together these used 61 vCPU-minutes."]}}